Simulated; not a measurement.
{"material": "amorphous Mg₀.₈Ti₀.₂O₁.₂ on GaN", "family": "amorphous insulators on GaN and silicon carbide", "design": {"channel": "GaN", "host": "Mg", "guest": "Ti", "share": 0.2, "nitrogen": 0}, "what": "one cell of amorphous Mg₀.₈Ti₀.₂O₁.₂", "formula": "Mg44Ti11O66", "method": "Quenched from the melt with the learned potential PET-MAD, which also gave the vibrations, and relaxed with its cell in r²SCAN (our DFT code). The gap with vibrations is from one snapshot, so its difference from the gap at rest is noisy. A gap is at Γ. It passes over one filled level for every 20 anions, and up to as many empty ones that are spread over fewer than ten atoms. The optical permittivity is from r²SCAN in VASP.", "check_against_measurements": {"summary": "Barriers for holes were compared with 18 photoemission values from three groups, mostly of simple oxides on GaN. A change of insulator within one group's values was 0.63 eV off, against 1.03 eV for predicting no change, but among the metal oxides alone it was hardly better than predicting no change. Barriers for electrons failed the same check (1.6 eV off, no better than no change), and oxynitrides, the interface's own dipole and the other properties are unchecked.", "properties": {"barrier for holes": {"bar": "missed, with an error in a change of 0.63 eV, where 0.5 was allowed and predicting no change gives 1.03", "least_change_taken_as_resolved": "0.65 eV"}}, "failed": {"barrier for electrons": "an error in a change of 1.63 eV, against a bar of 0.50 and 1.60 for predicting no change"}}, "known_limit": "Against 12 measured cases on GaN and SiC, ten of this method's conduction edges were within about 0.8 eV, as often high as low. MgO's was about 3 eV too low, and that of an oxide of Al and Ti 1.5 eV too high. So a change in the barrier for electrons between insulators was no better than predicting none.", "caveats": ["By our own rule, a cell is partly crystallised if its cations' strongest Bragg peak is over half a perfect crystal's. Glassy ones have 0.15 to 0.4 of it, and some lie between.", "The hybrid's gaps of these glasses can miss those of real films by about 2 eV either way. Silica's is 9.9 eV against a measured 8.9 (Afanas'ev and Stesmans, 2000), and MgO's barriers on GaN are 2.3 eV for holes and 0.1 for electrons, against a measured 1.2 and 2.8 (Supardan and colleagues, 2019)."], "quench_ps": 14.4, "partly_crystallised": false, "density_g_cm3": 3.414, "optical_permittivity_zz": 3.456, "gap_ev": {"r2scan": 3.538, "hse06": 4.858, "dielectric_dependent_pbe0": 6.035, "dielectric_dependent_pbe0_with_vibrations": 5.819}, "cations": {"Mg": {"anions_around": 5.318, "median_bond_angstrom": 2.068}, "Ti": {"anions_around": 5.636, "median_bond_angstrom": 1.957}}, "largest_force_left_ev_angstrom": 0.036, "structure_from_learned_potential": {"lattice_angstrom": [[11.046, 0.0, 0.0], [0.0, 11.046, 0.0], [0.0, 0.0, 11.046]], "sites_fractional": [["O", 0.3187, 0.2331, 0.8547], ["Mg", 0.0811, 0.3619, 0.1122], ["O", 0.9615, 0.1866, 0.9572], ["O", 0.2306, 0.4941, 0.4405], ["Mg", 0.4961, 0.4959, 0.8421], ["O", 0.6195, 0.4621, 0.2693], ["Mg", 0.4085, 0.0858, 0.3144], ["Ti", 0.3381, 0.3149, 0.9928], ["O", 0.9758, 0.4523, 0.9957], ["Mg", 0.9893, 0.6132, 0.219], ["Ti", 0.0264, 0.1858, 0.6423], ["O", 0.7466, 0.2993, 0.3711], ["O", 0.9275, 0.8922, 0.4919], ["Ti", 0.9973, 0.7978, 0.8973], ["O", 0.5979, 0.2862, 0.592], ["O", 0.8012, 0.2392, 0.7386], ["O", 0.5668, 0.6935, 0.1823], ["O", 0.9275, 0.4585, 0.3053], ["Mg", 0.6339, 0.6384, 0.5429], ["Mg", 0.6601, 0.1344, 0.3616], ["O", 0.9741, 0.7036, 0.0471], ["O", 0.7595, 0.7432, 0.6329], ["O", 0.1701, 0.8459, 0.4949], ["O", 0.9423, 0.0509, 0.691], ["O", 0.5568, 0.9804, 0.297], ["Mg", 0.3414, 0.5804, 0.0406], ["Mg", 0.9361, 0.3387, 0.8653], ["Ti", 0.78, 0.408, 0.2394], ["Mg", 0.8703, 0.1685, 0.1149], ["Mg", 0.4277, 0.8054, 0.9409], ["Ti", 0.6133, 0.3764, 0.4533], ["Mg", 0.3533, 0.5103, 0.5725], ["O", 0.3622, 0.0116, 0.4706], ["Mg", 0.1348, 0.1579, 0.9204], ["Mg", 0.0518, 0.2606, 0.3772], ["Ti", 0.6986, 0.683, 0.7908], ["O", 0.0591, 0.1038, 0.4752], ["Mg", 0.4426, 0.8432, 0.198], ["O", 0.9839, 0.3096, 0.5363], ["Mg", 0.6343, 0.2434, 0.9795], ["O", 0.3535, 0.8575, 0.7722], ["O", 0.2931, 0.6715, 0.6224], ["O", 0.2339, 0.1971, 0.3434], ["Mg", 0.0698, 0.9352, 0.605], ["O", 0.1817, 0.0818, 0.6633], ["Mg", 0.2113, 0.4121, 0.7856], ["O", 0.3629, 0.7098, 0.3447], ["Mg", 0.4321, 0.2632, 0.6978], ["O", 0.7256, 0.0908, 0.002], ["Mg", 0.8603, 0.7329, 0.4666], ["Mg", 0.8123, 0.925, 0.6325], ["Ti", 0.245, 0.5872, 0.2989], ["O", 0.4731, 0.4534, 0.0257], ["O", 0.87, 0.7009, 0.8389], ["O", 0.7492, 0.3206, 0.1054], ["Mg", 0.6687, 0.9302, 0.9344], ["Mg", 0.0667, 0.8513, 0.3519], ["O", 0.0135, 0.2271, 0.2122], ["O", 0.3723, 0.4678, 0.2499], ["O", 0.6065, 0.347, 0.8301], ["O", 0.5051, 0.5093, 0.4751], ["O", 0.0743, 0.8052, 0.7362], ["O", 0.0747, 0.9395, 0.1946], ["Mg", 0.1046, 0.5751, 0.9823], ["Mg", 0.9059, 0.4568, 0.4854], ["O", 0.7115, 0.0343, 0.5095], ["O", 0.3207, 0.261, 0.55], ["O", 0.1228, 0.574, 0.7848], ["Mg", 0.2104, 0.8815, 0.0796], ["Ti", 0.223, 0.7203, 0.7826], ["O", 0.5168, 0.9371, 0.0331], ["Mg", 0.3313, 0.3425, 0.3846], ["Mg", 0.8508, 0.5778, 0.981], ["Mg", 0.4985, 0.3498, 0.1925], ["O", 0.9346, 0.9335, 0.949], ["O", 0.1122, 0.6794, 0.3347], ["O", 0.5857, 0.5866, 0.7081], ["O", 0.7328, 0.4697, 0.5396], ["Ti", 0.7195, 0.3785, 0.711], ["O", 0.7965, 0.0697, 0.2565], ["O", 0.513, 0.8109, 0.5702], ["Mg", 0.3426, 0.8253, 0.4937], ["Mg", 0.4979, 0.5944, 0.3158], ["O", 0.7833, 0.5765, 0.1539], ["Mg", 0.6629, 0.0004, 0.1519], ["Mg", 0.3144, 0.0345, 0.7822], ["O", 0.8439, 0.4723, 0.7679], ["O", 0.7115, 0.9872, 0.7662], ["O", 0.3385, 0.7515, 0.09], ["Mg", 0.6098, 0.8923, 0.444], ["O", 0.319, 0.9976, 0.1907], ["O", 0.8938, 0.7603, 0.2815], ["O", 0.1629, 0.7569, 0.9402], ["O", 0.5861, 0.7974, 0.8339], ["O", 0.473, 0.2203, 0.0683], ["O", 0.2423, 0.0144, 0.9477], ["O", 0.375, 0.6447, 0.8639], ["O", 0.7448, 0.8468, 0.1076], ["Mg", 0.8835, 0.0409, 0.4101], ["Mg", 0.9576, 0.6047, 0.7127], ["Mg", 0.6116, 0.5514, 0.0836], ["Mg", 0.9239, 0.8715, 0.1296], ["O", 0.0825, 0.2825, 0.7698], ["O", 0.9708, 0.6107, 0.5402], ["O", 0.678, 0.5877, 0.9276], ["O", 0.6845, 0.7299, 0.3916], ["O", 0.1523, 0.535, 0.159], ["O", 0.216, 0.2376, 0.0749], ["O", 0.3756, 0.4307, 0.7231], ["Mg", 0.138, 0.6661, 0.5155], ["Mg", 0.854, 0.08, 0.8581], ["O", 0.241, 0.4491, 0.9607], ["Ti", 0.248, 0.1202, 0.5058], ["Mg", 0.159, 0.1054, 0.2008], ["Mg", 0.6587, 0.1286, 0.6641], ["Mg", 0.5361, 0.927, 0.7111], ["Mg", 0.3894, 0.0615, 0.0421], ["Ti", 0.7325, 0.7261, 0.222], ["Mg", 0.4493, 0.7108, 0.7086], ["O", 0.4818, 0.0914, 0.7204], ["O", 0.5048, 0.2504, 0.3481]]}, "structure_after_r2scan": {"lattice_angstrom": [[10.939, -0.065, -0.398], [-0.065, 10.42, 0.269], [-0.398, 0.269, 11.337]], "sites_fractional": [["O", 0.3524, 0.1994, 0.9102], ["Mg", 0.0433, 0.35, 0.0893], ["O", 0.9293, 0.2325, 0.9757], ["O", 0.2346, 0.4753, 0.419], ["Mg", 0.4943, 0.4839, 0.8477], ["O", 0.6594, 0.4502, 0.3053], ["Mg", 0.4101, 0.0847, 0.2888], ["Ti", 0.327, 0.2989, 0.0276], ["O", 0.9978, 0.4921, 0.9743], ["Mg", 0.9872, 0.6082, 0.2399], ["Ti", 0.0646, 0.2222, 0.6468], ["O", 0.778, 0.2563, 0.4101], ["O", 0.9214, 0.9206, 0.4765], ["Ti", 0.0269, 0.8444, 0.8945], ["O", 0.6139, 0.2731, 0.6054], ["O", 0.8211, 0.2743, 0.7449], ["O", 0.5678, 0.6466, 0.157], ["O", 0.935, 0.4613, 0.3495], ["Mg", 0.6237, 0.6385, 0.5527], ["Mg", 0.6725, 0.0981, 0.3532], ["O", 0.017, 0.7521, 0.0706], ["O", 0.7726, 0.7426, 0.6291], ["O", 0.167, 0.8375, 0.5399], ["O", 0.9418, 0.1055, 0.6419], ["O", 0.5471, 0.9624, 0.2712], ["Mg", 0.4082, 0.5708, 0.0583], ["Mg", 0.9385, 0.3775, 0.852], ["Ti", 0.8129, 0.3657, 0.2786], ["Mg", 0.8265, 0.1788, 0.1041], ["Mg", 0.3308, 0.794, 0.9331], ["Ti", 0.622, 0.3578, 0.4583], ["Mg", 0.3658, 0.4723, 0.5786], ["O", 0.3617, 0.9994, 0.452], ["Mg", 0.0814, 0.1319, 0.939], ["Mg", 0.0835, 0.3322, 0.3729], ["Ti", 0.7134, 0.6869, 0.7965], ["O", 0.0848, 0.1423, 0.4538], ["Mg", 0.4236, 0.8271, 0.1857], ["O", 0.0513, 0.3736, 0.5548], ["Mg", 0.5844, 0.2476, 0.9837], ["O", 0.32, 0.8446, 0.7549], ["O", 0.301, 0.6457, 0.6071], ["O", 0.26, 0.2064, 0.3284], ["Mg", 0.0621, 0.978, 0.5811], ["O", 0.1962, 0.1016, 0.6516], ["Mg", 0.2132, 0.4434, 0.8047], ["O", 0.3861, 0.712, 0.3355], ["Mg", 0.4656, 0.2463, 0.7111], ["O", 0.6839, 0.0924, 0.9878], ["Mg", 0.8302, 0.7538, 0.4596], ["Mg", 0.8335, 0.9237, 0.6356], ["Ti", 0.2561, 0.5831, 0.278], ["O", 0.4993, 0.41, 0.0279], ["O", 0.8819, 0.7456, 0.8543], ["O", 0.709, 0.3156, 0.1325], ["Mg", 0.5825, 0.9718, 0.8816], ["Mg", 0.0428, 0.8147, 0.3991], ["O", 0.9547, 0.2614, 0.2294], ["O", 0.3906, 0.4667, 0.2344], ["O", 0.6036, 0.3347, 0.8281], ["O", 0.498, 0.4797, 0.4679], ["O", 0.0311, 0.8522, 0.7193], ["O", 0.0459, 0.9609, 0.2485], ["Mg", 0.1418, 0.5986, 0.0208], ["Mg", 0.9, 0.4717, 0.5153], ["O", 0.6762, 0.0064, 0.5102], ["O", 0.3549, 0.2655, 0.5418], ["O", 0.113, 0.5829, 0.7161], ["Mg", 0.1619, 0.8324, 0.1721], ["Ti", 0.1874, 0.7507, 0.7003], ["O", 0.4671, 0.9161, 0.0169], ["Mg", 0.3676, 0.3479, 0.377], ["Mg", 0.8797, 0.6242, 0.9952], ["Mg", 0.5341, 0.3352, 0.2028], ["O", 0.9542, 0.9844, 0.957], ["O", 0.1389, 0.7045, 0.31], ["O", 0.5906, 0.5717, 0.7135], ["O", 0.7306, 0.4731, 0.5453], ["Ti", 0.7086, 0.402, 0.7152], ["O", 0.7897, 0.0498, 0.231], ["O", 0.5077, 0.7939, 0.5657], ["Mg", 0.3351, 0.7983, 0.4874], ["Mg", 0.5218, 0.5879, 0.3176], ["O", 0.8172, 0.5646, 0.1552], ["Mg", 0.6386, 0.9776, 0.1261], ["Mg", 0.3042, 0.0325, 0.7862], ["O", 0.8367, 0.5161, 0.7551], ["O", 0.7338, 0.0159, 0.7442], ["O", 0.2874, 0.7011, 0.1101], ["Mg", 0.573, 0.8712, 0.424], ["O", 0.2906, 0.9686, 0.1893], ["O", 0.8855, 0.7522, 0.2933], ["O", 0.1583, 0.7323, 0.887], ["O", 0.601, 0.8109, 0.7991], ["O", 0.4389, 0.1904, 0.1303], ["O", 0.1984, 0.9832, 0.923], ["O", 0.4164, 0.6395, 0.8912], ["O", 0.7405, 0.8265, 0.1056], ["Mg", 0.938, 0.0656, 0.348], ["Mg", 0.9406, 0.6622, 0.6966], ["Mg", 0.6612, 0.5023, 0.0729], ["Mg", 0.9087, 0.8935, 0.1425], ["O", 0.0918, 0.2838, 0.7966], ["O", 0.9705, 0.6442, 0.519], ["O", 0.7053, 0.5882, 0.9311], ["O", 0.6631, 0.7131, 0.382], ["O", 0.1274, 0.4962, 0.1903], ["O", 0.1791, 0.214, 0.0754], ["O", 0.3673, 0.4048, 0.7384], ["Mg", 0.1327, 0.5611, 0.5395], ["Mg", 0.8203, 0.1096, 0.8698], ["O", 0.2565, 0.4537, 0.9794], ["Ti", 0.2666, 0.1287, 0.4908], ["Mg", 0.1634, 0.0985, 0.2192], ["Mg", 0.756, 0.1533, 0.6183], ["Mg", 0.5759, 0.9533, 0.6518], ["Mg", 0.3392, 0.0434, 0.0364], ["Ti", 0.7309, 0.7024, 0.2174], ["Mg", 0.4511, 0.716, 0.7271], ["O", 0.4758, 0.061, 0.7505], ["O", 0.5292, 0.2362, 0.3578]]}, "run_times": ["r²SCAN and HSE06 on the channel's crystal in our DFT code (4 atoms): 11 s on 16 vCPUs (Intel Xeon).", "melt, quench and vibrations of the glass with PET-MAD, 6 runs (121 atoms): 2,128 to 2,316 s each on 4 vCPUs (Intel Xeon).", "r²SCAN relaxation of the glass in our DFT code, 6 runs (121 atoms): 123 to 531 s each on 16 vCPUs (AMD EPYC, Intel Xeon).", "levels of the glass in our DFT code, once with HSE06 and twice with dielectric-dependent PBE0, 6 runs (121 atoms): 325 to 591 s each on 16 vCPUs (AMD EPYC, Intel Xeon).", "melt and quench of the insulator on the channel with PET-MAD, 10 runs (309 atoms): 730 to 3,149 s each on 16 vCPUs (AMD EPYC, Intel Xeon).", "r²SCAN relaxation of the stack in our DFT code, 10 runs (399 atoms): 461 to 1,202 s each on 16 vCPUs (AMD EPYC, Intel Xeon)."]}